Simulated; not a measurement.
{"formula": "Pd8Zn2In", "space_group": "C2/m", "property": "plasma frequency and Fermi velocity", "method": {"name": "r²SCAN", "program": "The DFT code and BoltzTraP2 26.3.1", "known_error": "In our tests on 28 metals, its plasma frequencies missed the measured ones by 13% in the median and were mostly too high, most of all in the magnets Fe and FeSn, at 1.7 and 2.6 times the measured."}, "notes": ["BoltzTraP2 interpolated the bands from 2740 irreducible k-points. The sums over the Fermi surface are at 300 K, without spin–orbit coupling. The plasma frequency is Drude's, unscreened. All electrons are taken to have one mean free path λ, which isn't calculated. Correlations that make electrons heavier are left out."], "structure": {"cell": {"a": 13.852, "b": 4.031, "c": 6.181, "beta": 106.83}, "sites": [["Pd", "4i", 0.1009, 0, 0.4673], ["Pd", "4i", 0.1814, 0, 0.9223], ["Pd", "4i", 0.3523, 0, 0.7932], ["Pd", "4i", 0.4559, 0, 0.273], ["Zn", "4i", 0.2772, 0, 0.3505], ["In", "2a", 0, 0, 0]], "relaxed_in": "r²SCAN", "starting_structure": "a calculated one from the Alexandria database"}, "values": {"plasma_frequency_eV": 4.43, "rms_fermi_velocity_1e5_m_per_s": 6.02, "resistivity_times_mean_free_path_1e-16_ohm_m2": 16.6, "lowest_plasma_frequency_eV": 3.55, "highest_plasma_frequency_eV": 5.02, "resistivity_times_mean_free_path_along_best_axis_1e-16_ohm_m2": 13.7, "resistivity_times_mean_free_path_along_worst_axis_1e-16_ohm_m2": 23.7}, "ground_state": {"method": "r²SCAN", "program": "dft", "energy_above_hull_meV_per_atom": 25, "magnetic_order": "none"}, "notes_on_the_results": {"notes": ["The plasma frequency is 5.02 eV at 17° from the normal to the ab plane, 4.60 at 17° from a and 3.55 along b, with a root mean square of 4.43. On their own k-mesh, these sums have 0.31 states per eV and atom at the Fermi level.", "The resistivity times λ is 13.7 × 10⁻¹⁶ Ω m² at 30° from the normal to the ab plane, 15.2 at 9° from [10−1] and 23.7 along b, with a harmonic mean of 16.6."]}, "run_times": {"this_property": ["r²SCAN single point with band energies, 10 runs (11 atoms, 315 k-points): from 14 s (bands at 128 k-points) to 35 s (bands at 913 k-points) on 16 vCPUs (AMD EPYC), summing to 3.9 min.", "BoltzTraP2, band interpolation and Boltzmann transport, 4 runs (11 atoms, 8 bands): from 7 s (128 irreducible k-points) to 49 s (2,740 irreducible k-points) on 4 vCPUs (AMD EPYC), summing to 81 s.", "Together these used 68 vCPU-minutes."]}}